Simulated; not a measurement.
{"fragment": "MoOCl", "formula": "MoOCl", "covered_by": "Si*, 20 in the cell, or 14.8 a nm²", "face": "Mo₃Si(110)", "about": "Part of a network of reactions for the thermal atomic layer deposition of Mo3Si on itself. The slab was cut from the crystal at rev-vdW-DF2's lattice (a = 4.891 Å), and is 6.7 Å thick, with its lowest 44% of atoms held and Si outermost. In rev-vdW-DF2 it had the lowest surface energy of 15 endings of 5 low-index faces that aren't polar, each in its smallest cell, at chemical potentials midway between those of the film's equilibria with its two neighbouring solids. In rev-vdW-DF2's tests of this slab with Cl, CO and an adatom, a finer k-mesh than the energies' moved an energy of adsorption by up to 0.008 eV (0.5%), a wider cell (where the site was the same) by 0.005 eV (0.3%), and more held layers by 0.05 eV (3.1%), where the percentages are of those energies' mean size.", "method": "Plane-wave PAW DFT in our DFT code. rev-vdW-DF2 made the structures and vibrations, from starts that learned potentials proposed, and r²SCAN+rVV10, optB88-vdW and RPBE are single points on those structures. optB88-vdW is close kin to rev-vdW-DF2, so their agreement shows little. RPBE has no dispersion, so it binds large fragments too weakly, to the slab and to each other. A star marks what is adsorbed. Energies are electronic, with no zero-point energy unless they say so. PET-MAD ran with D3 dispersion. The slab is Mo48Si24, with its lowest 32 atoms held, in a cell of 1.35 nm² by 25 Å, with a dipole correction. Its k-mesh is 2×2 shifted for structures and 3×3 shifted for energies, which are extrapolated from a Gaussian smearing of 0.2 eV. Each energy had a search for lower electronic states. rev-vdW-DF2's also tested for a magnet, and the other methods have spin only where it found one. In a bond or a structure the slab's atoms are marked (s) and the layer's (l), and z is from the slab's highest atom under the layer alone. Atoms count as bonded within 1.22 times the sum of their covalent radii plus 0.1 Å, and hollows of different stacking aren't told apart. Wavenumbers are with the slab held still, so by the reduced mass the stretch of a bond to one of its atoms is too low, by up to about half where that atom is much the lighter. The layer is held still too, so the stretch of a heavy atom's bond to one of its light atoms can be several times too low. The layer serves as the surface. Its atoms stay near their places in the lowest arrangement found in which all touch the slab, and none of the slab's moves by over about 1.8 Å. Each energy is taken against that layer alone. Whatever the equation names is added to the whole layer. Whether such a layer would form, or last at a process's temperature, isn't tested here.", "the_layer_alone_in_rev-vdW-DF2": {"copies_by_their_bonds": {"Si to 3 Mo and 2 Si": 8, "Si to 2 Mo and 1 Si": 4, "Si to 1 Mo and 1 Si": 4, "Si to 2 Mo and 2 Si": 2, "Si to 1 Mo": 2}, "contacts_of_bonding_length_between_copies": {"Si–Si": 27}}, "known_errors": ["Against 9 binding energies of H, O and small molecules on Ru, Rh and Ir, derived from measurements, the mean absolute error was 0.33 eV (29% of the mean size) in rev-vdW-DF2, 0.49 (43%) in r²SCAN+rVV10, 0.33 (29%) in optB88-vdW and 0.29 (25%) in RPBE. In rev-vdW-DF2, all of them were too strong. RPBE's error is mostly that of NH₃ and two alkanes, which it binds too weakly or not at all. In rev-vdW-DF2, 7 differences between them of over 0.2 eV (0.61 on average) were 25% off, and 100% had the right sign. So rev-vdW-DF2 missed our pass mark (0.2 eV and 25%, with differences under 50% off and 85% right in sign). Trends between faces are barely tested. No measured case had a halogen, a precursor or a large ligand, or was on Mo or a compound.", "In all 26 whole reactions that were checked against tabulated enthalpies (of metal halides, carbonyls and RuO₄), all four methods put the way from the gaseous precursor to the film too far uphill, by a mean 1.6 to 1.9 eV a molecule (47% to 57% of the mean size). Their spread doesn't show this error, and how it's shared among the steps is unknown.", "That check is of clean faces. Among spectators only two values were checked, water's binding among O on Ru and CO's barrier to burning among O on Rh (with 0.44 of a layer, against the measured 0.5), and the mean absolute error was 0.18 eV (20% of the mean size) in rev-vdW-DF2, 0.33 (37%) in r²SCAN+rVV10, 0.18 (21%) in optB88-vdW and 0.27 (30%) in RPBE. These are too few for a pass.", "A lower arrangement may exist. A fragment that is no step's reactant has seldom had such a start.", "Of 161 random states and tops on covered faces, a search twice as long from another seed found one lower by over 0.1 eV for 29 (18%), by 1.12 eV at most, and only a higher one for 25. It found one for 1 of the 2 that had none.", "In 14 random cases with no spin in the narrower cells, VASP's r²SCAN+rVV10 gave the saddles' heights over their two ends within 0.008 eV of this program's on average (1.0% of their mean size), and 0.04 eV at worst."], "search": "The learned potential PET-MAD relaxed 112 starts, and then 64 changes to the lowest. Another learned potential relaxed the lowest again, with more starts. DFT relaxed 5 of the proposed structures.", "reaction": "MoOCl(g) → MoOCl*", "its_energy_eV": {"covered": {"rev-vdW-DF2": -5.15, "r²SCAN+rVV10": -5.21, "optB88-vdW": -5.04, "RPBE": -3.89, "range": "1.32 eV, 27% of their mean size (0.17 eV without RPBE)", "signs": "agree"}, "clean": {"rev-vdW-DF2": -5.2, "r²SCAN+rVV10": -5.09, "optB88-vdW": -5.09, "RPBE": -3.94}}, "rise_from_the_clean_face_eV": {"rev-vdW-DF2": 0.06, "r²SCAN+rVV10": -0.11, "optB88-vdW": 0.05, "RPBE": 0.05, "range": "0.17 eV, of values near zero (0.17 eV without RPBE)", "signs": "differ"}, "in_rev-vdW-DF2": {"bonded": "Mo to 1 Mo and 6 Si; O to 1 Si", "bonded_on_the_clean_face": "Mo to 3 Mo and 2 Si; O to 1 Mo and 1 Si", "bonds_to_the_slab_Å": {"Mo1–Si(l)": [2.44, 2.46, 2.48, 2.53, 2.91], "Mo1–Si(s)": [2.61], "Mo1–Mo(s)": [3.25], "O3–Si(l)": [1.62]}, "own_bonds_Å": {"Mo1–Cl2": 2.34, "Mo1–O3": 2.13}, "bader_charge_e": -1.1, "bader_charges_e": {"Mo1": 0.8, "Cl2": -0.53, "O3": -1.38}, "work_function_eV": {"the_layer_alone": 4.7, "with_it": 5.26}, "structure_Å": "Mo1 0.00 0.00 2.23; Cl2 -0.08 -0.97 4.35; O3 -1.47 1.32 3.02; Mo(s) 1.59 0.06 -0.61; Si(s) -0.69 1.04 -0.06; Si(l) 0.72 -1.99 1.01; Si(l) 1.36 1.92 1.50; Si(l) -1.73 -0.97 0.73; Si(l) 2.47 -0.36 1.84; Si(l) -1.49 2.48 1.87"}, "doubts": ["Some of these results are doubtful; see the notes after them."], "notes_on_the_results": {"doubts": ["In rev-vdW-DF2 1 of 5 starts of MoOCl* didn't stay as they were. The lowest of those became MoCl* + O*, 0.19 eV above the given state, which may be short-lived."]}, "run_times": ["a search for a fragment's layers with the learned potential PET-MAD (104 atoms): 2,033 s on 16 vCPUs (AMD EPYC).", "anneals by molecular dynamics, and relaxations with a learned potential, and not DFT (92 atoms): 119 s on one shared H100.", "relaxations with a learned potential, and not DFT, 2 runs (92 to 95 atoms): 2 to 25 s each on one shared H100.", "rev-vdW-DF2 relaxation of a slab in our DFT code, 10 runs (92 to 95 atoms): 88 to 507 s each on 16 vCPUs (AMD EPYC, Intel Xeon).", "rev-vdW-DF2 single point on a slab in our DFT code, with a search for lower electronic states, 4 runs (92 to 95 atoms): 17 to 721 s each on 16 vCPUs (AMD EPYC, Intel Xeon).", "a search for a fragment's poses with the learned potential PET-MAD (95 atoms): 613 s on 16 vCPUs (Intel Xeon).", "r²SCAN+rVV10 single point on a slab in our DFT code, with a search for lower electronic states, 2 runs (92 to 95 atoms): 210 to 487 s each on 16 vCPUs (Intel Xeon).", "optB88-vdW single point on a slab in our DFT code, with a search for lower electronic states, 2 runs (92 to 95 atoms): 67 s each on 16 vCPUs (AMD EPYC).", "RPBE single point on a slab in our DFT code, with a search for lower electronic states, 2 runs (92 to 95 atoms): 68 to 129 s each on 16 vCPUs (Intel Xeon).", "rev-vdW-DF2 force constants of an adsorbate by finite differences in our DFT code (95 atoms): 306 s on 16 vCPUs (AMD EPYC)."]}